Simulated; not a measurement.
{"formula": "K3Li2AuF9", "space_group": "C2/m", "property": "band gap", "method": {"name": "HSE06, without phonons or spin–orbit coupling, but for the values that name the coupling", "program": "dft", "known_error": "We have no test on such magnets, and in our tests on 44 magnetic insulators of 3d metals HSE06 missed the measured gap by 0.7 eV on average."}, "notes": ["Whether the gap is direct is judged in the zone of the magnetic cell, which is twice as large as the crystal's primitive cell and folds its bands.", "That is with the moments along c, and is only an estimate, since a magnet's band edges may be other states in the two methods.", "The remaining notes are on the crystal's structure and ground state.", "r²SCAN can choose the wrong magnetic order, or give one to a crystal that really has none."], "structure": {"cell": {"a": 9.904, "b": 5.749, "c": 7.257, "beta": 90.79}, "sites": [["K", "2a", 0, 0, 0], ["K", "4i", 0.3376, 0, 0.2936], ["Li", "4i", 0.3342, 0, 0.8889], ["Au", "2c", 0, 0, 0.5], ["F", "2b", 0, 0.5, 0], ["F", "4e", 0.25, 0.25, 0], ["F", "4i", 0.1489, 0, 0.6713], ["F", "8j", 0.0932, 0.2511, 0.3465]], "relaxed_in": "r²SCAN", "starting_structure": "a calculated one from the Alexandria database"}, "values": {"band_gap_eV": 2.01, "gap_type": "indirect", "least_direct_gap_eV": 2.07, "band_gap_with_spin_orbit_eV": 2.0, "sizes_of_the_largest_moments_within_atomic_spheres_μB": {"Au": 0.41, "F": 0.14}}, "ground_state": {"method": "r²SCAN", "program": "dft", "energy_above_hull_meV_per_atom": 31, "band_gap_eV": 0.63, "band_gap_with_spin_orbit_eV": 0.62, "magnetic_order": "antiferromagnetic"}, "notes_on_the_results": {"notes": ["The gap with spin–orbit coupling is HSE06's, less the 0.01 eV that the coupling takes from the gap in r²SCAN on this structure.", "The remaining notes are on the crystal's structure and ground state.", "The crystal's relaxation began in space group P-3m1 with 15 atoms in the primitive cell, and didn't keep that symmetry."]}, "run_times": {"this_property": ["HSE06 single point with band energies (30 atoms, 18 k-points, bands at 6 k-points, spin-polarised): 1.8 min on 16 vCPUs (Intel Xeon)."]}}